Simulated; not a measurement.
{"material": "amorphous SiO₂/largely crystalline HfO₂ with an oxide layer of 50% Ge and 50% Nb", "family": "dipole layers between amorphous silica and largely crystalline hafnia", "design": {"dopant": "Nb", "codopant": "Ge", "share": 50}, "added_cations_1e14_per_cm2": {"Ge": 3.63, "Nb": 3.63}, "method": "Learned potentials made this structure. NEP89 quenched the two films, and PET-MAD relaxed them, and then, with every mass set to 25 u, melted the middle of the stack at 5000 K, held it at 3200 K for 4.5 ps, cooled it to 1400 K in 9 ps and then to 100 K, and relaxed it. r²SCAN at 500 eV (PAW, Γ point, dipole correction) then relaxed it for up to 12 steps, towards 0.12 eV/Å. Atoms tagged 0 stayed where the potentials put them, and those tagged 2 moved as one body. The undoped stacks' and crystalline oxides' values were calculated beforehand in the DFT code, with the same PAW files. A threshold shift is the vacuum step of a blank, which is the same stack with a layer of HfO₂, less this stack's.", "check_against_measurements": "This method missed its check: for six elements, differences between mean shifts were 0.32 V off, where 0.25 was allowed and predicting no change gives 0.44. That supports a large change's direction, and not its size. The other quantities are unchecked. No measured shift was compared for Ge. No measured shift was compared for Nb.", "limits": "There is no silicon channel, gate metal or fixed charge, and the layer was put at the interface by hand. The potentials have no explicit long-range electrostatics. PET-MAD's energies favour large dipoles more than r²SCAN's do, so it probably exaggerates differences between layers. The slab's free faces can set its gap. The melt's height is fixed by an assumed volume for each oxide, which the added thickness mostly repeats.", "note": "This is one small glass. Its step scatters from glass to glass by 0.6 to 1.2 V, depending on the layer, so only the mean of many is a prediction. A state's shares are as the DFT code divides it among the atoms, and another division would give other shares.", "zero_of_the_shifts": "The blank only adds HfO₂ to HfO₂, which should shift nothing, yet its vacuum step lies 0.26 ± 0.05 V from that of the stack with no layer, for an unknown cause. So the zero of these shifts is unsure by about that much, and those from the blank were mostly more negative than the measured ones. This layer's mean shift is negative from the blank and positive from the stack with no layer, so the calculation doesn't show which way it moves a threshold.", "threshold_shift_of_all_cells_V": {"mean": -0.135, "standard_error": 0.064, "cells": 125, "mean_from_the_stack_with_no_layer": 0.124}, "r2SCAN": {"vacuum_step_hafnia_less_silica_eV": -0.843, "slab_gap_eV": 2.976, "highest_filled_state_shares": {"O": 0.95, "Si": 0.0, "Hf": 0.05, "Nb": 0.0, "Ge": 0.0}, "lowest_empty_state_shares": {"O": 0.32, "Si": 0.0, "Hf": 0.04, "Nb": 0.64, "Ge": 0.0}, "threshold_shift_V": -0.545, "largest_force_left_eV_per_angstrom": 0.077, "dopants": {"Ge": {"effective_coordination_number": 4.27, "oxygen_bond_angstrom": 1.788, "share_of_its_oxygens_on_Si": 0.11, "share_of_its_oxygens_on_Hf": 0.78}, "Nb": {"effective_coordination_number": 5.43, "oxygen_bond_angstrom": 1.957, "share_of_its_oxygens_on_Si": 0.33, "share_of_its_oxygens_on_Hf": 0.5}}, "Si_O_Si_bridges": 44, "oxygens_on_one_Si": 8, "O_O_bonds": 0}, "structure_from_the_learned_potentials": {"cell_angstrom": [10.5, 10.5, 29.0], "elements": "O O O Si O O Si Si O O O O O O Si O O Si Si O O O Si O O Si Si Si Si O O O Si Si O O O O O O O O O Si O Si O O O O O O Si Si Si O Si O Si O Si O O Si O Si Si O O O O O O O Hf O O O Hf O O O Hf O O O O Hf Hf Hf O Hf Hf Hf O Hf Hf O Hf O Hf Hf O O O Hf Hf O O O O O Hf O O O Hf O O O Hf Hf O Hf O Hf Hf O O O O O O O O O Hf O O O O O O O O Nb O O Nb Ge O O O Ge O Nb Ge O O O O O O O O O Nb Ge O O", "tags": "00101011101100111000011000001111010101111000110011001100011111110000110021212221121112122211212111211121221221111212221222212111111222112222121211111111111111111111111111", "positions_angstrom": [[1.993, 1.491, 8.633], [4.124, 2.274, 7.236], [0.395, 10.276, 10.97], [9.264, 4.665, 5.712], [8.818, 8.985, 9.784], [5.684, 2.677, 5.205], [4.456, 9.898, 9.291], [3.837, 3.838, 10.944], [8.037, 0.81, 10.252], [8.797, 4.752, 7.266], [6.23, 8.772, 12.312], [1.067, 5.705, 9.389], [2.145, 7.383, 7.696], [10.11, 0.345, 8.388], [6.502, 5.166, 10.521], [8.922, 10.381, 12.707], [3.71, 3.394, 9.413], [0.971, 0.713, 7.625], [4.201, 2.12, 5.63], [4.209, 0.537, 5.268], [8.827, 8.846, 5.721], [4.484, 2.709, 11.902], [8.642, 10.403, 9.005], [0.707, 1.694, 6.343], [6.186, 9.282, 5.701], [2.077, 8.446, 6.463], [9.853, 7.606, 6.031], [4.667, 9.713, 6.089], [4.251, 1.147, 11.651], [4.186, 7.366, 11.652], [7.594, 4.381, 11.423], [6.698, 4.69, 8.969], [0.854, 7.152, 8.661], [9.034, 3.745, 11.01], [7.365, 2.613, 7.335], [4.97, 4.968, 10.974], [4.688, 10.034, 7.677], [2.937, 9.573, 9.86], [6.419, 9.913, 14.664], [0.777, 8.153, 9.868], [2.635, 1.021, 11.533], [10.065, 7.369, 7.657], [2.804, 2.816, 5.057], [7.881, 3.848, 8.253], [4.902, 0.681, 10.218], [8.317, 1.117, 11.862], [1.689, 9.894, 7.068], [1.978, 3.761, 7.334], [10.229, 4.751, 11.377], [6.726, 6.742, 10.736], [3.549, 8.567, 5.788], [7.71, 10.076, 7.725], [2.021, 10.098, 11.119], [1.184, 5.304, 10.969], [2.926, 2.761, 8.203], [8.186, 3.61, 5.038], [1.425, 3.113, 5.949], [5.412, 8.675, 9.723], [5.358, 9.413, 13.526], [7.952, 5.608, 18.126], [5.643, 7.872, 11.098], [9.308, 2.395, 11.845], [7.029, 1.578, 12.801], [10.104, 8.828, 10.707], [9.304, 6.249, 5.295], [7.235, 2.443, 5.713], [7.643, 9.903, 6.114], [7.726, 0.898, 5.422], [8.92, 3.392, 9.423], [2.327, 4.21, 11.34], [0.268, 4.088, 5.378], [0.856, 7.983, 5.48], [8.334, 4.932, 23.909], [9.819, 8.62, 20.295], [1.789, 3.18, 23.533], [0.631, 0.548, 14.056], [8.331, 1.433, 23.905], [0.318, 10.181, 22.148], [9.704, 8.43, 22.434], [1.787, 1.444, 19.792], [7.17, 8.403, 19.995], [0.316, 3.182, 22.146], [8.052, 9.669, 16.421], [1.077, 8.438, 16.729], [5.576, 6.518, 19.005], [3.041, 10.188, 21.95], [4.253, 2.898, 18.163], [1.79, 10.181, 23.535], [1.79, 6.679, 23.529], [7.041, 6.68, 23.537], [5.627, 1.829, 15.562], [7.901, 2.94, 19.786], [4.456, 8.432, 22.431], [3.214, 10.376, 19.904], [3.084, 8.432, 23.901], [5.528, 1.413, 17.504], [7.373, 6.439, 19.993], [6.64, 4.507, 20.11], [7.037, 3.18, 23.534], [1.779, 9.524, 18.716], [5.578, 4.6, 18.206], [10.288, 5.154, 18.574], [0.641, 1.431, 23.961], [3.17, 5.922, 14.226], [3.084, 4.93, 23.899], [9.704, 1.431, 22.434], [8.062, 10.098, 19.728], [5.893, 8.434, 23.962], [5.566, 3.179, 22.143], [4.221, 8.428, 14.066], [2.778, 10.369, 15.777], [3.569, 7.798, 17.464], [2.853, 4.914, 15.897], [3.043, 6.682, 21.945], [7.165, 7.913, 16.494], [5.569, 6.682, 22.147], [4.451, 1.43, 22.434], [0.643, 4.933, 23.959], [9.318, 9.619, 18.021], [8.292, 10.181, 21.95], [7.039, 10.181, 23.533], [9.702, 4.931, 22.434], [8.334, 8.431, 23.907], [3.098, 3.129, 19.815], [0.643, 8.428, 23.96], [3.564, 6.795, 19.258], [1.55, 1.362, 15.608], [8.924, 6.122, 15.417], [3.941, 4.91, 20.222], [7.017, 1.248, 20.126], [9.358, 5.184, 20.277], [8.291, 6.681, 21.951], [0.318, 6.68, 22.14], [5.892, 4.93, 23.958], [4.28, 1.493, 20.362], [0.613, 1.414, 17.299], [4.455, 4.93, 22.429], [5.89, 1.43, 23.96], [3.037, 3.176, 21.946], [3.083, 1.432, 23.909], [3.989, 8.512, 20.267], [8.288, 3.184, 21.949], [9.816, 7.02, 17.676], [5.57, 10.182, 22.141], [4.676, 0.27, 12.933], [10.407, 9.419, 13.48], [1.294, 3.76, 19.006], [1.0, 5.501, 16.328], [0.07, 7.089, 15.717], [7.485, 6.228, 16.486], [4.029, 0.01, 18.018], [6.781, 2.909, 18.044], [9.605, 1.422, 20.103], [6.871, 1.184, 14.517], [1.047, 7.644, 14.214], [2.892, 7.369, 13.051], [2.83, 9.294, 17.131], [1.988, 9.15, 12.474], [9.47, 3.263, 18.386], [6.093, 5.199, 16.315], [9.499, 8.847, 15.045], [8.303, 0.967, 15.465], [2.494, 3.063, 15.434], [3.642, 5.279, 17.649], [9.892, 8.113, 12.112], [1.314, 6.713, 19.179], [0.271, 8.331, 18.716], [0.33, 2.094, 18.903], [1.647, 6.529, 11.889], [6.906, 10.48, 17.86]]}, "structure_after_r2SCAN": {"cell_angstrom": [10.5, 10.5, 29.0], "elements": "O O O Si O O Si Si O O O O O O Si O O Si Si O O O Si O O Si Si Si Si O O O Si Si O O O O O O O O O Si O Si O O O O O O Si Si Si O Si O Si O Si O O Si O Si Si O O O O O O O Hf O O O Hf O O O Hf O O O O Hf Hf Hf O Hf Hf Hf O Hf Hf O Hf O Hf Hf O O O Hf Hf O O O O O Hf O O O Hf O O O Hf Hf O Hf O Hf Hf O O O O O O O O O Hf O O O O O O O O Nb O O Nb Ge O O O Ge O Nb Ge O O O O O O O O O Nb Ge O O", "tags": "00101011101100111000011000001111010101111000110011001100011111110000110021212221121112122211212111211121221221111212221222212111111222112222121211111111111111111111111111", "positions_angstrom": [[1.993, 1.491, 8.633], [4.124, 2.274, 7.236], [0.462, 10.333, 10.928], [9.264, 4.665, 5.712], [8.84, 9.02, 9.82], [5.684, 2.677, 5.205], [4.52, 9.954, 9.288], [3.85, 3.905, 10.92], [8.07, 0.857, 10.226], [8.797, 4.752, 7.266], [6.344, 8.831, 12.331], [1.071, 5.725, 9.405], [2.145, 7.383, 7.696], [10.11, 0.345, 8.388], [6.516, 5.217, 10.499], [9.026, 10.483, 12.678], [3.698, 3.427, 9.402], [0.971, 0.713, 7.625], [4.201, 2.12, 5.63], [4.209, 0.537, 5.268], [8.827, 8.846, 5.721], [4.529, 2.791, 11.872], [8.646, 10.412, 9.002], [0.707, 1.694, 6.343], [6.186, 9.282, 5.701], [2.077, 8.446, 6.463], [9.853, 7.606, 6.031], [4.667, 9.713, 6.089], [4.303, 1.236, 11.587], [4.278, 7.465, 11.633], [7.606, 4.432, 11.407], [6.704, 4.711, 8.955], [0.854, 7.152, 8.661], [9.06, 3.821, 11.004], [7.365, 2.613, 7.335], [4.974, 5.046, 10.925], [4.688, 10.034, 7.677], [3.012, 9.609, 9.852], [6.477, 10.095, 14.636], [0.795, 8.193, 9.834], [2.686, 1.124, 11.455], [10.065, 7.369, 7.657], [2.804, 2.816, 5.057], [7.881, 3.848, 8.253], [4.94, 0.789, 10.142], [8.384, 1.185, 11.825], [1.689, 9.894, 7.068], [1.978, 3.761, 7.334], [10.239, 4.842, 11.396], [6.776, 6.788, 10.714], [3.549, 8.567, 5.788], [7.71, 10.076, 7.725], [2.089, 10.186, 11.074], [1.212, 5.368, 10.997], [2.926, 2.761, 8.203], [8.186, 3.61, 5.038], [1.425, 3.113, 5.949], [5.532, 8.79, 9.747], [5.451, 9.529, 13.505], [8.204, 5.901, 18.072], [5.744, 7.956, 11.107], [9.367, 2.468, 11.814], [7.084, 1.657, 12.726], [10.158, 8.883, 10.707], [9.304, 6.249, 5.295], [7.235, 2.443, 5.713], [7.643, 9.903, 6.114], [7.726, 0.898, 5.422], [8.936, 3.439, 9.423], [2.34, 4.249, 11.342], [0.268, 4.088, 5.378], [0.856, 7.983, 5.48], [8.621, 5.263, 23.839], [10.107, 8.957, 20.237], [2.077, 3.51, 23.463], [0.786, 0.714, 13.968], [8.619, 1.764, 23.835], [0.606, 10.512, 22.078], [9.992, 8.761, 22.364], [2.057, 1.754, 19.702], [7.443, 8.729, 19.941], [0.604, 3.513, 22.076], [8.265, 9.905, 16.39], [1.346, 8.682, 16.676], [5.845, 6.84, 18.952], [3.329, 10.518, 21.88], [4.496, 3.21, 18.089], [2.078, 10.511, 23.465], [2.078, 7.01, 23.459], [7.329, 7.011, 23.467], [5.827, 2.076, 15.525], [8.171, 3.266, 19.725], [4.744, 8.763, 22.362], [3.485, 10.693, 19.83], [3.372, 8.763, 23.831], [5.782, 1.715, 17.478], [7.647, 6.761, 19.935], [6.908, 4.828, 20.07], [7.325, 3.511, 23.464], [2.034, 9.848, 18.643], [5.821, 4.901, 18.187], [10.548, 5.451, 18.495], [0.929, 1.762, 23.891], [3.314, 6.052, 14.217], [3.372, 5.261, 23.83], [9.992, 1.761, 22.364], [8.337, 10.416, 19.67], [6.181, 8.765, 23.892], [5.854, 3.51, 22.074], [4.309, 8.548, 14.051], [2.986, 10.647, 15.706], [3.845, 8.106, 17.424], [3.05, 5.097, 15.92], [3.33, 7.013, 21.876], [7.369, 8.165, 16.442], [5.856, 7.013, 22.077], [4.739, 1.761, 22.364], [0.931, 5.264, 23.889], [9.567, 9.894, 17.947], [8.58, 10.512, 21.88], [7.327, 10.512, 23.464], [9.99, 5.262, 22.364], [8.622, 8.761, 23.837], [3.351, 3.445, 19.75], [0.931, 8.759, 23.89], [3.841, 7.113, 19.209], [1.705, 1.579, 15.519], [9.147, 6.332, 15.399], [4.227, 5.214, 20.149], [7.298, 1.574, 20.074], [9.636, 5.497, 20.209], [8.578, 7.012, 21.881], [0.606, 7.011, 22.07], [6.18, 5.261, 23.888], [4.549, 1.815, 20.277], [0.82, 1.66, 17.228], [4.743, 5.261, 22.36], [6.178, 1.761, 23.89], [3.325, 3.507, 21.877], [3.371, 1.763, 23.84], [4.259, 8.838, 20.205], [8.576, 3.515, 21.88], [10.042, 7.327, 17.629], [5.858, 10.512, 22.071], [4.74, 0.33, 12.832], [10.568, 9.578, 13.436], [1.556, 4.053, 18.913], [1.211, 5.727, 16.348], [0.274, 7.318, 15.714], [7.701, 6.482, 16.433], [4.29, 0.307, 17.938], [7.029, 3.221, 18.001], [9.886, 1.735, 20.038], [6.984, 1.332, 14.456], [1.237, 7.821, 14.187], [2.992, 7.479, 13.04], [3.086, 9.584, 17.072], [2.085, 9.265, 12.432], [9.73, 3.564, 18.307], [6.31, 5.462, 16.277], [9.71, 9.038, 15.049], [8.461, 1.137, 15.337], [2.68, 3.259, 15.429], [3.876, 5.585, 17.62], [9.999, 8.208, 12.136], [1.564, 7.025, 19.114], [0.542, 8.637, 18.652], [0.59, 2.395, 18.821], [1.735, 6.589, 11.886], [7.168, 10.787, 17.822]]}, "run_times": ["melt and quench of 2 cells with the learned potential PET-MAD, 64 runs (170 atoms): 2,487 to 5,472 s each on 4 vCPUs (AMD EPYC, Intel Xeon).", "r²SCAN relaxation, 128 runs (170 atoms): 121 to 1,749 s each on 16 vCPUs (AMD EPYC, Intel Xeon).", "HSE06 single point, 4 runs (170 atoms): 461 to 986 s each on 16 vCPUs (AMD EPYC, Intel Xeon)."]}